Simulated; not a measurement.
{"formula": "Ca2Pt3AuGa4", "space_group": "P-4m2", "property": "orbital make-up of the electronic states", "method": {"name": "r²SCAN, with Löwdin's projections of the states", "program": "our DFT code", "known_error": "In our tests on 61 crystals, our DFT code and VASP agreed within 0.05 eV on a centre and 1 point on a share nine times in ten, but another choice of orbitals often changes a share by 10 to 60% of itself, and typically moves a centre by 0.1 eV, or by 0.3 for an early metal's d and 0.7 for a metal's p."}, "notes": ["Our DFT code projects the states on free atoms' orbitals, made orthogonal by Löwdin's method, and our own script averages over energy, so counts and shares are approximate.", "A shell's centre is the mean energy of the middle 80% of its filled states, over all its element's atoms, and its marks are the means around their 10% and 90% points. Its count includes its share of the bonds, so a formally empty shell has one too.", "Energies are from the Fermi level, and states are counted down to −12 eV, or −17 for Ga 4s and Ga 4p. A shell may have gaps between its marks, so its centre is a mean and needn't be a level. Weight in a distant band can pull a mark far out, and the centre too.", "Densities of states are of both spins, and are converged to about 5%, except beside narrow peaks and in dips. Those at the Fermi level are averaged over about 0.1 eV, so beside a steep edge they take in its tail.", "The rest of the states lies in shells that aren't named, such as most elements' outer s, or in no orbital, as between the atoms. Most metals' empty p shells aren't projected on, so their neighbours' counts and shares take in part of that weight.", "The empty d shell of Ca is projected on for the shares, and not for the counts.", "The d shell of Ca is wide enough to take in part of the neighbours' states, so its weight at the Fermi level can be too high.", "These states are calculated without spin–orbit coupling, which would split Au 5d and Pt 5d."], "structure": {"cell": {"a": 4.331, "c": 10.235}, "sites": [["Ca", "2g", 0, 0.5, 0.2511], ["Pt", "1a", 0, 0, 0], ["Pt", "2g", 0, 0.5, 0.629], ["Au", "1b", 0.5, 0.5, 0], ["Ga", "1c", 0.5, 0.5, 0.5], ["Ga", "1d", 0, 0, 0.5], ["Ga", "2g", 0, 0.5, 0.8684]], "relaxed_in": "r²SCAN", "starting_structure": "a calculated one from the Alexandria database"}, "values": {"filled_shells": {"Pt 5d": {"electrons_per_atom": 9.1, "centre_eV": -3.58, "lower_mark_eV": -5.3, "upper_mark_eV": -2.1}, "Au 5d": {"electrons_per_atom": 9.6, "centre_eV": -5.31, "lower_mark_eV": -6.5, "upper_mark_eV": -3.5}, "Ga 4s": {"electrons_per_atom": 1.3, "centre_eV": -6.82, "lower_mark_eV": -9.3, "upper_mark_eV": -1.5}, "Ga 4p": {"electrons_per_atom": 2.4, "centre_eV": -3.48, "lower_mark_eV": -7.0, "upper_mark_eV": -0.5}}, "states_at_the_fermi_level_per_eV_per_atom": 0.47, "mean_states_per_eV_per_atom_in_ranges_from_the_fermi_level": {"−1.5 to 0 eV": 0.38, "−0.3 to 0 eV": 0.45, "0 to 0.3 eV": 0.47, "0 to 1.5 eV": 0.4}, "shares_at_the_fermi_level_percent": {"Ga 4p": 44, "Pt 5d": 19, "Ca 3d": 18, "Ga 4s": 7, "Au 5d": 3, "the rest": 10}, "states_at_the_fermi_level_per_eV_per_atom_of_its_element": {"Ca 3d": 0.42, "Pt 5d": 0.3, "Au 5d": 0.12, "Ga 4s": 0.077, "Ga 4p": 0.51}}, "ground_state": {"method": "r²SCAN", "program": "our DFT code", "energy_above_hull_meV_per_atom": 16, "magnetic_order": "none"}, "notes_on_the_results": {"notes": ["Within 1.5 eV of the Fermi level the density of states, per eV and atom and averaged over about 0.1 eV, is highest (0.48) at +0.30 eV. Within 1.5 eV of the Fermi level it is lowest (0.26) at the lower end of that range."]}, "run_times": {"this_property": ["Our DFT code, r²SCAN single point with density of states, 2 runs (10 atoms, 256 k-points, 1,575-point k-mesh for the density of states): 29 to 31 s each on 16 vCPUs (AMD EPYC).", "Of these, the runs added for the analysis of the shells (methods run: r²SCAN) used 7.7 vCPU-minutes.", "Of these, the runs added for the analysis of the Fermi level (methods run: r²SCAN) used 8.3 vCPU-minutes.", "A calculation may also rest on runs that weren't added for it."]}}